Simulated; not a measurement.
{"formula": "C12H14CuO7P2", "space_group": "C2/c", "property": "electric field gradients and quadrupole couplings", "method": {"name": "r²SCAN+rVV10", "program": "dft", "known_error": "In our tests on 74 crystals, none a known magnet or with a U, 83 quadrupole couplings lay typically 10% from the measured ones, but small ones can be far off, and in four salts with nearly degenerate d orbitals Fe's Mössbauer splittings were mostly 1.6 to 3 times too large."}, "notes": ["The gradients are for atoms at rest. Vzz is the tensor's principal value of largest size. A coupling is the size of eQVzz/h, for the isotope's tabulated quadrupole moment Q (Stone, IAEA, INDC(NDS)-0833, 2021). A site's number counts its element's sites in the structure's order.", "The gradients are those of the magnetic state, whose order, uneven filling of the orbitals or slight distortion can give a site a gradient or an asymmetry that the structure's symmetry forbids. Where it makes a site's atoms differ, the largest is given. An NQR line leaves out the hyperfine field of that order, which would split it.", "Our tests had no ²H. Where water or a CH₃, NH₃ or NH₄ group turns, a measured coupling is an average, and can be far smaller.", "The remaining notes are on the crystal's structure and ground state.", "r²SCAN binds monovalent Cu in oxides too weakly against divalent Cu and the metal, by about 0.1 eV for each Cu atom in our test against measurement. So it makes Cu₂O unstable against CuO and Cu, though the real one is stable.", "Without a U, the gap in r²SCAN+rVV10 of a compound with moments on an open d shell can be several times too narrow.", "r²SCAN+rVV10 can choose the wrong magnetic order, or give one to a crystal that really has none."], "values": {"sites": {"Cu": {"Vzz_1e21_V_per_m2": 18.7, "asymmetry": 0.78, "Vzz_axis": "towards a neighbouring O", "isotope": "63Cu", "quadrupole_coupling_size_MHz": 99.7, "highest_NQR_line_MHz": 54.7}, "H1": {"Vzz_1e21_V_per_m2": 2.92, "asymmetry": 0.07, "isotope": "2H", "quadrupole_coupling_size_MHz": 0.202, "highest_NQR_line_MHz": 0.155}, "H2": {"Vzz_1e21_V_per_m2": 1.46, "asymmetry": 0.16, "isotope": "2H", "quadrupole_coupling_size_MHz": 0.101, "highest_NQR_line_MHz": 0.08}, "H3": {"Vzz_1e21_V_per_m2": 2.75, "asymmetry": 0.08, "isotope": "2H", "quadrupole_coupling_size_MHz": 0.19, "highest_NQR_line_MHz": 0.146}, "H4": {"Vzz_1e21_V_per_m2": 2.83, "asymmetry": 0.06, "isotope": "2H", "quadrupole_coupling_size_MHz": 0.196, "highest_NQR_line_MHz": 0.149}, "H5": {"Vzz_1e21_V_per_m2": 2.86, "asymmetry": 0.06, "isotope": "2H", "quadrupole_coupling_size_MHz": 0.198, "highest_NQR_line_MHz": 0.151}, "H6": {"Vzz_1e21_V_per_m2": 2.89, "asymmetry": 0.05, "isotope": "2H", "quadrupole_coupling_size_MHz": 0.199, "highest_NQR_line_MHz": 0.152}, "H7": {"Vzz_1e21_V_per_m2": 2.88, "asymmetry": 0.06, "isotope": "2H", "quadrupole_coupling_size_MHz": 0.199, "highest_NQR_line_MHz": 0.152}, "C1": {"Vzz_1e21_V_per_m2": 2.43, "asymmetry": 0.28}, "C2": {"Vzz_1e21_V_per_m2": 3.42, "asymmetry": 0.13}, "C3": {"Vzz_1e21_V_per_m2": 3.31, "asymmetry": 0.12}, "C4": {"Vzz_1e21_V_per_m2": 3.06, "asymmetry": 0.09}, "C5": {"Vzz_1e21_V_per_m2": 2.87, "asymmetry": 0.19}, "C6": {"Vzz_1e21_V_per_m2": 3.14, "asymmetry": 0.16}, "P": {"Vzz_1e21_V_per_m2": 3.26, "asymmetry": 0.52}, "O1": {"Vzz_1e21_V_per_m2": 8.39, "asymmetry": 0.74, "isotope": "17O", "quadrupole_coupling_size_MHz": 5.19, "highest_NQR_line_MHz": 1.44}, "O2": {"Vzz_1e21_V_per_m2": 8.45, "asymmetry": 0.5, "isotope": "17O", "quadrupole_coupling_size_MHz": 5.23, "highest_NQR_line_MHz": 1.5}, "O3": {"Vzz_1e21_V_per_m2": 9.51, "asymmetry": 0.33, "isotope": "17O", "quadrupole_coupling_size_MHz": 5.89, "highest_NQR_line_MHz": 1.73}, "O4": {"Vzz_1e21_V_per_m2": 9.96, "asymmetry": 0.7, "isotope": "17O", "quadrupole_coupling_size_MHz": 6.17, "highest_NQR_line_MHz": 1.72}}}, "structure": {"cell": {"a": 31.283, "b": 5.812, "c": 7.645, "beta": 98.97}, "sites": [["Cu", "4a", 0, 0, 0], ["H", "8f", 0.0255, 0.2619, 0.2716], ["H", "8f", 0.0556, 0.3775, 0.5101], ["H", "8f", 0.1122, 0.0549, 0.1931], ["H", "8f", 0.1429, 0.4099, 0.4583], ["H", "8f", 0.189, 0.1084, 0.1661], ["H", "8f", 0.22, 0.5339, 0.9351], ["H", "8f", 0.2433, 0.1861, 0.7873], ["C", "8f", 0.1226, 0.27, 0.8288], ["C", "8f", 0.1359, 0.0727, 0.7476], ["C", "8f", 0.1531, 0.4361, 0.8962], ["C", "8f", 0.1792, 0.0433, 0.7322], ["C", "8f", 0.1965, 0.4048, 0.8816], ["C", "8f", 0.2095, 0.2094, 0.799], ["P", "8f", 0.0661, 0.3122, 0.8374], ["O", "4e", 0, 0.1578, 0.25], ["O", "8f", 0.0405, 0.2779, 0.6534], ["O", "8f", 0.0523, 0.1595, 0.9796], ["O", "8f", 0.0634, 0.4261, 0.3856]], "relaxed_in": "r²SCAN+rVV10", "starting_structure": "a measured one from the Crystallography Open Database"}, "ground_state": {"method": "r²SCAN+rVV10", "program": "dft", "energy_above_hull_meV_per_atom": 132, "magnetic_order": "antiferromagnetic"}, "notes_on_the_results": {"notes": ["By Löwdin's projections, Cu's d orbitals hold 9.24 electrons, and dxy + dx²−y² − (dxz + dyz)/2 − dz² is +0.66, with z along the axis of Vzz. These counts move charge from anions to cations, so they compare only between sites with like neighbours, and to about 0.03 electron. A positive imbalance makes Vzz more positive, but uneven p orbitals, which aren't counted, often outweigh it.", "The remaining notes are on the crystal's structure and ground state.", "Its volume ends 6% smaller than in the measured structure from which it began. The calculation leaves out thermal and zero-point expansion."]}, "run_times": {"this_property": ["r²SCAN+rVV10 single point with electric field gradients (72 atoms, 64 k-points, spin-polarised): 2.2 min on 16 vCPUs (AMD EPYC).", "r²SCAN+rVV10 single point (72 atoms, 64 k-points, spin-polarised): 2.9 min on 16 vCPUs (AMD EPYC).", "Together these used 81 vCPU-minutes."]}}